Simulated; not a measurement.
{"formula": "TbMnO3", "space_group": "Pnma", "property": "the electronic and static permittivities, Born charges and optical vibrations at Γ", "method": {"name": "the dielectric response, starting from the crystal as relaxed in PBEsol", "program": "our DFT code", "run_in": "PBEsol", "as_run": ["Our DFT code calculated the response to a field and the vibrations at Γ by perturbation theory in PBEsol, for the relaxed crystal, in its magnetic order and averaged over that order's domains."], "by_quantity": ["birefringence: PBEsol, of the electrons alone, at long wavelengths; in size", "refractive index: PBEsol, of the electrons alone, at long wavelengths"], "in_general": "Perturbation theory gives the electronic permittivity and, except in most magnets, the Born charges. Where it can't take the ground state's functional, another stands in. Harmonic vibrations give the ions' part. Against measurements, r²SCAN's electronic permittivity was typically 5% off (HSE06's 2%), at worst 31% high or 66% low, and the top frequency 3%. Across 120 crystals, r²SCAN's static permittivity was typically 4% off below 20, and 21% above. Our DFT code gives the electrons' response and force constants. A repeat uses VASP. Our own scripts take slopes where runs give only forces or Berry phases, impose symmetry and sum rules, find the modes, and apply Gonze and Lee's formulas.", "caveats": ["In our tests r²SCAN's ε∞ was 7% above measurement in GaAs, but 29% in Cu₂O, whose band edge has d states.", "Our PAW files hold the 4f electrons of Tb in the core, as those of a trivalent ion, so its 4f moments and levels are left out unless a method treats that shell by name."]}, "notes": ["Our DFT code calculated the response to a field and the vibrations at Γ by perturbation theory in PBEsol, for the relaxed crystal, in its magnetic order and averaged over that order's domains."], "caution": "Some of these results are doubtful; see the notes after them.", "values": {"electronic_permittivity": 10.14, "static_permittivity": 23.2, "refractive_index": 3.185, "birefringence": 0.569, "lowest_optical_vibration_at_Γ_in_cm⁻¹": 81, "highest_vibration_at_Γ_without_the_longitudinal_shift_in_cm⁻¹": 637, "highest_vibration_at_Γ_with_the_longitudinal_shift_in_cm⁻¹": 675}, "structure": {"cell": {"a": 5.824, "b": 7.295, "c": 5.208}, "sites": [["Tb", "4c", 0.0869, 0.25, 0.4793], ["Mn", "4a", 0, 0, 0], ["O", "4c", 0.4685, 0.25, 0.6072], ["O", "8d", 0.175, 0.5517, 0.7007]], "relaxed_in": "PBEsol", "starting_structure": "a measured one from the Crystallography Open Database"}, "notes_on_the_results": {"notes": ["Electronic permittivity ε∞, with the ions held: 11.78 along a, 8.20 along b and 10.45 along c, with a mean of 10.14. Well below the gap and above the vibrations, the mean gives a refractive index of 3.185, and the birefringence is 0.569. In PBEsol, whose gaps are usually too narrow, the least direct gap is only 0.56 eV, so the index and the figures that follow from it may be too large. In our tests r²SCAN's ε∞ was 7% above measurement in GaAs, but 29% in Cu₂O, whose band edge has d states.", "Born charges in e, as means over directions: Tb +3.89 (principal values +3.60, +3.79 and +4.29), Mn +3.55 (principal values +2.71, +3.81 and +4.13), O1 −2.43 (principal values −3.50, −2.10 and −1.68), O2 −2.51 (principal values −3.36, −2.16 and −2.00).", "Static permittivity, with the ions free and the cell held: 23.0 along a, 19.9 along b and 26.7 along c, with a mean of 23.2. Of the 13.1 that the ions add to the mean, 1.78 comes from the vibration at 214 cm⁻¹ (kinetic energy 67% Mn, 18% O and 16% Tb), 1.76 from that at 251 cm⁻¹ (48% Mn, 38% O and 13% Tb) and 1.54 from that at 181 cm⁻¹ (38% Mn, 37% Tb and 25% O). The lowest vibration that adds 0.1 or more is at 166 cm⁻¹ (64% Mn, 24% Tb and 11% O), and adds 0.74. The polar vibrations' mean frequency, weighted by what each adds and taken over inverse squares, is 248 cm⁻¹.", "Optical vibrations at Γ, without the longitudinal shift, run from 81 to 637 cm⁻¹, and number 57. The lowest one's kinetic energy is 81% Tb and 15% Mn, and the highest one's 99% O. With the field that a long polar wave brings, the highest frequency in any direction is 675 cm⁻¹, and that vibration's kinetic energy is 80% O and 19% Mn."], "on_the_method": {"caveats": ["In PBEsol, whose gaps are usually too narrow, the least direct gap is only 0.56 eV, so the index and the figures that follow from it may be too large."]}}, "run_times": {"this_calculation": ["Our DFT code, PBEsol DFPT Γ-point phonons, permittivity and Born charges with their ground state (40 atoms, 108 k-points, 336-point k-mesh for the field's response in a reduced basis, spin-polarised): 60 min on 32 vCPUs (AMD EPYC)."]}}